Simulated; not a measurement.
{"formula": "YbCdSn", "space_group": "P-62m", "property": "electric field gradients and quadrupole couplings", "method": {"name": "r²SCAN", "program": "dft", "known_error": "In our tests on 74 crystals, 83 quadrupole couplings of various elements lay typically 10% from the measured ones, and within 25% four times in five, though small ones can be far off."}, "notes": ["The gradients are for atoms at rest. Vzz is the tensor's principal value of largest size. A site's number counts its element's sites in the structure's order.", "Spin–orbit coupling is left out, which can move the gradients at and beside Yb and Sn. In our tests it moved some heavy elements' by next to nothing, and Bi's in Bi₂Se₃ by over half.", "The remaining notes are on the crystal's structure and ground state.", "r²SCAN binds trivalent Yb too weakly, by about 0.6 eV for each Yb atom beyond its usual error, and divalent YbCl₂ by 0.4, in our tests against measurement. It also puts Yb's filled 4f levels too high, which narrows the gap of a compound of divalent Yb or closes it."], "caution": "Some of these results are doubtful; see the notes after them.", "values": {"sites": {"Yb": {"Vzz_1e21_V_per_m2": null}, "Cd": {"Vzz_1e21_V_per_m2": -2.89, "asymmetry": 0.02, "Vzz_axis": "at right angles to c"}, "Sn1": {"Vzz_1e21_V_per_m2": 9.46, "asymmetry": 0.0}, "Sn2": {"Vzz_1e21_V_per_m2": -17.1, "asymmetry": 0.0}}}, "structure": {"cell": {"a": 7.598, "c": 4.629}, "sites": [["Yb", "3f", 0.4238, 0, 0], ["Cd", "3g", 0.7497, 0, 0.5], ["Sn", "1a", 0, 0, 0], ["Sn", "2d", "1/3", "2/3", 0.5]], "relaxed_in": "r²SCAN", "starting_structure": "a calculated one from the Materials Project"}, "ground_state": {"method": "r²SCAN", "program": "dft", "energy_above_hull_meV_per_atom": 0, "magnetic_order": "none"}, "notes_on_the_results": {"notes": ["In 10²¹ V/m², Vzz comes out as +8.97 (asymmetry 0.87) at Yb. That isn't given as a value, since the f shell may be partly filled, and this calculation can't be relied on for which of its orbitals are filled.", "Among the atoms of Cd, Vzz lies along 3 different directions.", "At Sn1 and Sn2, a coarser mesh of k-points may change the gradient by up to a quarter, or by 0.04 × 10²¹ V/m² where it is small.", "Where the asymmetry is near 1, Vzz's sign and axis say little.", "The remaining notes are on the crystal's structure and ground state.", "The ground state's bands, in r²SCAN, touch or overlap only slightly, and that functional can close a real gap.", "Spin–orbit coupling takes the ground state's density of states at the Fermi level from 0.17 to 0.51 per eV per atom. So large a change may come from a sharp peak, and is then unreliable."]}, "run_times": {"this_property": ["r²SCAN single point with electric field gradients (9 atoms, 2,178 k-points): 47 s on 16 vCPUs (AMD EPYC).", "r²SCAN single point with electric field gradients (9 atoms, 1,134 k-points): 97 s on 4 vCPUs (AMD EPYC).", "Together these used 19 vCPU-minutes."]}}